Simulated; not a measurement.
{"formula": "HfMn3P2", "space_group": "C2/m", "property": "magnetic ground state among collinear orders", "method": {"name": "r²SCAN", "program": "dft", "known_error": "On metals of V to Ni other than oxides and halides in our tests, it told rightly whether a magnet has a net moment or is an antiferromagnet in 82 of 96, made strong magnets' net moments 14% too large on average, and gave moments to 13 of 22 that have no magnetic order. Its competing phases and elements may have used any of our builds. Put on one zero, their energies agreed within 0.13 meV per atom in nine of ten, but about one magnetic run in fifty ended in another state."}, "notes": ["The moments are spins alone, and a site's is that within a sphere whose radius is about 0.4 of its atom's shortest bond.", "A label such as Hf1 counts that element's sites, in the structure's order.", "The values with spin–orbit coupling rest on a further run, with no atom moved and the spins started along c. All the others leave it out.", "The polarisation is averaged over about 0.1 eV.", "Moments that are too large can reverse the polarisation's sign, as they do in iron.", "In our tests r²SCAN made most magnetic metals' net moments too large, a few by over half. A weak moment can be several times too large, and even a large one may not be real."], "caution": "Some of these results are doubtful; see the notes after them.", "values": {"magnetic_order": "ferrimagnetic", "kind_of_order_is_decided_in_this_method": true, "net_moment_μB_per_formula_unit": 3.11, "magnetisation_T": 0.45, "site_moments_μB": {"Hf1": -0.15, "Hf2": -0.06, "Mn1": 2.07, "Mn2": 2.24, "Mn3": 1.9, "Mn4": -2.77, "Mn5": 2.38, "P2": -0.08}, "spin_polarisation_at_fermi_level_percent": 28, "with_spin_orbit": {"sizes_of_spin_moments_μB": {"Hf": 0.09, "Mn": {"from": 1.9, "to": 2.77}}, "net_spin_moment_μB_per_formula_unit": 3.1}, "without_it_on_the_same_k_points": {"sizes_of_spin_moments_μB": {"Hf": 0.09, "Mn": {"from": 1.91, "to": 2.78}}, "net_spin_moment_μB_per_formula_unit": 3.1}, "list_of_orders": [{"order": "the ground state's order (spins opposed in none of the Mn2–Mn3 pairs at 2.48 Å, none of the Mn3–Mn5 pairs at 2.58 Å, none of the Mn3–Mn3 pairs at 2.59 Å, all of the Mn4–Mn5 pairs at 2.62 Å and none of the Mn4–Mn4 pairs at 2.66 Å)", "energy_meV_per_magnetic_atom": -43}, {"order": "spins opposed in none of the Mn2–Mn3 pairs at 2.48 Å, none of the Mn3–Mn5 pairs at 2.58 Å, none of the Mn3–Mn3 pairs at 2.59 Å, none of the Mn4–Mn5 pairs at 2.62 Å and all of the Mn4–Mn4 pairs at 2.66 Å", "energy_meV_per_magnetic_atom": -16.2}, {"order": "spins opposed in none of the Mn2–Mn3 pairs at 2.48 Å, none of the Mn3–Mn5 pairs at 2.58 Å, all of the Mn3–Mn3 pairs at 2.59 Å, none of the Mn4–Mn5 pairs at 2.62 Å and none of the Mn4–Mn4 pairs at 2.66 Å", "energy_meV_per_magnetic_atom": -9.4}, {"order": "parallel spins", "energy_meV_per_magnetic_atom": 0}, {"order": "spins opposed in all of the Mn2–Mn3 pairs at 2.48 Å, half of the Mn3–Mn5 pairs at 2.58 Å, none of the Mn3–Mn3 pairs at 2.59 Å, half of the Mn4–Mn5 pairs at 2.62 Å and none of the Mn4–Mn4 pairs at 2.66 Å", "energy_meV_per_magnetic_atom": 9.7}]}, "structure": {"cell": {"a": 15.33, "b": 3.517, "c": 9.301, "beta": 106.67}, "sites": [["Hf", "2a", 0, 0, 0], ["Hf", "4i", 0.151, 0, 0.6979], ["Mn", "2d", 0, 0.5, 0.5], ["Mn", "4i", 0.0444, 0, 0.3458], ["Mn", "4i", 0.2143, 0, 0.3996], ["Mn", "4i", 0.321, 0, 0.0309], ["Mn", "4i", 0.3809, 0, 0.7897], ["P", "4i", 0.2033, 0, 0.1478], ["P", "4i", 0.3599, 0, 0.528], ["P", "4i", 0.4583, 0, 0.2079]], "relaxed_in": "r²SCAN", "starting_structure": "a calculated one from the Alexandria database"}, "ground_state": {"method": "r²SCAN", "program": "dft", "energy_above_hull_meV_per_atom": 85}, "notes_on_the_results": {"notes": ["By their coarse meshes of k-points, the list's energies can be several meV off.", "Spins are parallel out to 2.62 Å, and opposed in all of the Mn4–Mn5 pairs at 2.66 Å and in none of the Mn4–Mn4 pairs at 2.73 Å.", "This is the lowest state found from 66 collinear starts. The list's distances and energies, per Mn, are from rougher runs with fewer k-points, on the structure relaxed from parallel spins. With the two compared states relaxed and with the full k-points, this state lies 52 meV per Mn below parallel spins. The list leaves out further states, from −6.3 up."]}}